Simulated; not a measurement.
{"subject": "A step of wet etching: the Si–Ge bond of Si(GeH₃)F₂–GeH₃, attacked in water by HO₂⁻, as an oxidant, with 3 further water molecules", "context": "The cluster is a free molecule that stands for one site of SiGe, with no lattice to hold it. The etchant is met in the SC-1 clean. Clusters and etchants are crossed systematically, so this needn't be a workable etch, and one step's rate isn't a film's etch rate.", "cluster_smiles": "F[Si:1](F)([GeH3])[GeH3:2]", "etchant_smiles": "[O-:3][OH:4]", "numbered_atoms": "1 is the centre, 2 leaves it, and 3 or an atom like it attacks, and parts from 4. Protons on N, O, S and halogens are free to move, so the names are of the starting forms.", "total_charge": -1, "method": {"search": "A learned potential (OrbMol-v2), with a correction for the solvent that we fitted to DFT, searched at random for the complexes, intermediates and saddles, with protons passing directly or by way of the other molecules. It kept only paths on which the named etchant breaks the named bond, though a water may bind the centre too, and which leave the cluster's other bonds whole. So an attack by another of the molecules, on another bond or on a capping group may be faster. Most of that search ran on a quicker network that we taught to copy the potential, which then refined the lowest. All structures are closed shells, so no path by way of radicals, or of the solid's own electrons and holes, was searched.", "structures_and_vibrations": "B3LYP-D4 in PySCF, in a C-PCM continuum of water with SMD's radii (but at least 2 Å for metals), then converged the lowest candidates, followed each saddle downhill to both its ends by relaxations in short steps, and gave the vibrations, by differences of its forces. Its basis is def2-SVP on H to F, and def2-TZVP on heavier atoms without the main groups' f functions, with diffuse functions on N, chalcogens and halogens. Every structure, vibration and energy here is from DFT or beyond. ", "energies": "Final energies are single points by PySCF, in the def2-TZVPD basis with density fitting, in SMD's continuum of water at 25 °C, with SMD18's radii for Br and I and at least 2 Å for each metal. Elements past Kr have def2's scalar-relativistic core potentials, and there is no other relativity, no spin–orbit coupling and no counterpoise correction. The second continuum is C-PCM, with 1.2 times the van der Waals radii (1.32 Å for H, and at least 2.4 Å for metals) and no surface tensions. The values in a vacuum are on the same structures. There most ions with two or more negative charges don't bind their last electrons, which only the basis holds in. CCSD(T) is a composite estimate of its basis limit in a vacuum, with ωB97M-V's solvation energy added: Hartree–Fock in quadruple zeta, MP2's correlation extrapolated from triple and quadruple zeta (both by PySCF), and Psi4's DLPNO-CCSD(T) less its local MP2 in triple zeta, with its normal cut-offs, but for a tight one on pairs and looser ones on triples. The bases are jun-cc-pV(n+d)Z for H, B to F and Al to Cl, cc-pwCVnZ for the d block, and aug-cc-pwCVnZ less its highest diffuse shell for the heavier p block, with core potentials from Cu on. The d block's outer cores and the heavier p block's d shells are correlated, and other cores are frozen. On 14 small reactions of ours, the local approximation was 0.014 eV (0.6% of their mean size) from canonical CCSD(T) on average, and at most 0.04 eV (3%), and bound every complex a little too weakly.", "charges_and_bond_orders": "Charges, Wiberg's bond orders (both in intrinsic atomic orbitals) and frontier levels are ωB97M-V's in SMD. Atoms are numbered by their lines in that point's own structure, and angles are in degrees.", "free_energies": "A free energy adds to each method's energy the zero-point and thermal terms of a rigid rotor and harmonic oscillator, with Grimme's free-rotor entropy for soft modes, at 1 mol/L. Each state is the lowest arrangement that was found for it, with no symmetry number or entropy of conformers, so values are for one bond. Changes of conformer and of hydrogen bonds, the moves of protons away from an intermediate's centre or within the reactants' and products' complexes, and a metal's uptake of water are all taken to be fast.", "barriers_and_rates": "The barrier is the largest rise in free energy along the path, from the separate reactants, their complex, or any intermediate that is reached before that rise's top. B3LYP-D4, with estimated thermal terms, judges which minima off the path are so reached. But where such a minimum seemed deep enough to raise the barrier, and its way in lay within about 30 kJ/mol of that top, ωB97M-V at 25 °C settles it for all methods. Every method's barrier is along the path that is lowest by ωB97M-V, which needn't be its own lowest. Rates are Eyring's, with no tunnelling or recrossing. The continuum is that of pure water at 25 °C at every temperature, which is a rough stand-in for a hot or concentrated bath, and its own entropy is counted in the energy. Bringing molecules together costs a gas's entropy here, so a barrier from the separate reactants probably grows too fast with temperature, by roughly 15 kJ/mol in 100 K, and these rates give no reliable activation energy."}, "known_errors": "These calculations missed their check against measurements, in every method. On 31 measured rates of molecules in water, ωB97M-V's barriers are 13 kJ/mol (17%) off on average, which is over a hundredfold in rate. It orders 49 of 53 clearly different pairs of molecules' rates rightly, but its differences are about as far off as the measured ones are large. Against 19 etch rates of Si, Ge and their compounds, each taken as one site's barrier, it's 27 kJ/mol (30%) off, and orders only 16 of 21 clear pairs rightly, so it doesn't predict selectivities. Its 22 activation energies are 30 kJ/mol (51%) too low on average. No molecule tested an oxidation, fluoride's attack on Si, or any bond of Si or Ge but Si–O, and nothing tested HfO₂, ZrO₂, a low-k film or any III–V compound but AlN. For bonds of Ge, ωB97M-V rightly makes SiGe slower than Si in TMAH, but with a barrier 40 kJ/mol (46%) too high. That of Ge in H₂O₂ is 57 (83%) too high, which wrongly makes it slower than Si there, though it really etches far faster. In our oxidations by peroxides, ωB97M-V is on average 14 kJ/mol (about 12% of the barrier) above CCSD(T) at 100 highest saddles whose O–O is over 1.7 Å, by up to 49, but on average level with it at 292 shorter ones. So a barrier with a long O–O is probably too high, and its choice between two mechanisms with unlike O–O lengths is unreliable. The products' complex is the lowest oxidised form that was found, which may lie further steps beyond the last saddle. In our own tests, three new searches in place of the one, with an earlier and less thorough way of following them up, moved 102 barriers by 4 kJ/mol (6%) on average, 13 of them by over 10, and by at most 26. Converging and vibrating the structures again in a triple-zeta basis on every atom moved 21 smaller cases' barriers by 1.2 kJ/mol (1.4%) on average, and by at most 4. The forces leave out the grid's response. Adding it, on a finer grid, moved 34 structures' free energies by 0.3 kJ/mol on average (0.4% of a typical barrier), and by at most 3.", "separate_reactants": {"about": "The zero of every level is the cluster alone at 1 mol/L, and the etchant together with its waters at 1 mol/L, each in the continuum. The etchant's waters are arranged as in a further search, for forms with fewer hydrogen bonds, whose softer vibrations lower the free energy. ", "cluster": {"centre": "Si2", "centre's_charge": 1.23, "centre's_neighbours": [{"atoms": "Si2–Ge5", "group": "GeH₃, which leaves", "length_ang": 2.396, "bond_order": 0.94, "charge": 0.19}, {"atoms": "Si2–F1", "group": "F", "length_ang": 1.631, "bond_order": 0.62, "charge": -0.59, "hydrogen_bonds_accepted": 0, "angle_from_the_leaving_atom": 109}, {"atoms": "Si2–F3", "group": "F", "length_ang": 1.631, "bond_order": 0.62, "charge": -0.59, "hydrogen_bonds_accepted": 0, "angle_from_the_leaving_atom": 108}, {"atoms": "Si2–Ge4", "group": "GeH₃", "length_ang": 2.396, "bond_order": 0.94, "charge": 0.19, "angle_from_the_leaving_atom": 119}], "highest_filled_eV": -9.366, "lowest_empty_eV": 1.004}, "etchant_with_its_waters": {"molecules": "HO₂⁻ + 3 H₂O", "highest_filled_eV": -8.871, "imaginary_modes_counted_as_real_per_cm": ["54i"]}}, "mechanism": "oxidation in several steps", "lowest_path_found": [{"point": "the reactants' complex", "molecules": "Ge₂SiH₆F₂ + HO₂⁻ + 3 H₂O", "free_energy_at_25_C_kJ_per_mol": {"ωB97M-V": 36.5, "PBE0-D3(BJ)": 40.6, "r²SCAN-D4": 34.9, "LC-ωPBE-D3(BJ)": 42.6, "ωB97M-V in C-PCM": 34.4}, "energy_without_thermal_terms_by_ωB97M-V_kJ_per_mol": -34.6, "centre": "Si2", "centre's_charge": 1.2, "centre's_neighbours": [{"atoms": "Si2–Ge5", "group": "GeH₃, which leaves", "length_ang": 2.39, "bond_order": 0.94, "charge": 0.2}, {"atoms": "Si2–F1", "group": "F", "length_ang": 1.642, "bond_order": 0.6, "charge": -0.57, "hydrogen_bonds_accepted": 1, "angle_from_the_leaving_atom": 113}, {"atoms": "Si2–F3", "group": "F", "length_ang": 1.656, "bond_order": 0.57, "charge": -0.61, "hydrogen_bonds_accepted": 0, "angle_from_the_leaving_atom": 103}, {"atoms": "Si2–Ge4", "group": "GeH₃", "length_ang": 2.392, "bond_order": 0.94, "charge": 0.19, "angle_from_the_leaving_atom": 123}]}, {"point": "held point 1", "what": "No lower saddle was found for this part, in which Si2–O6 forms. In its place this is the structure relaxed with Si2–O6 held apart, from which DFT falls to the bonded side when it's let go.", "force_left_on_that_bond_eV_per_ang": 0.06, "free_energy_at_25_C_kJ_per_mol": {"ωB97M-V": 33.3, "PBE0-D3(BJ)": 37.3, "r²SCAN-D4": 32.3, "LC-ωPBE-D3(BJ)": 37.9, "ωB97M-V in C-PCM": 40.3}, "energy_without_thermal_terms_by_ωB97M-V_kJ_per_mol": -31.8, "note": "By ωB97M-V, with the thermal terms, it lies under a neighbouring minimum, and so is no barrier from that side.", "centre": "Si2", "centre's_charge": 1.21, "centre's_neighbours": [{"atoms": "Si2–Ge5", "group": "GeH₃, which leaves", "length_ang": 2.396, "bond_order": 0.94, "charge": 0.2}, {"atoms": "Si2–F1", "group": "F", "length_ang": 1.634, "bond_order": 0.61, "charge": -0.58, "hydrogen_bonds_accepted": 0, "angle_from_the_leaving_atom": 109}, {"atoms": "Si2–F3", "group": "F", "length_ang": 1.637, "bond_order": 0.61, "charge": -0.59, "hydrogen_bonds_accepted": 0, "angle_from_the_leaving_atom": 105}, {"atoms": "Si2–Ge4", "group": "GeH₃", "length_ang": 2.396, "bond_order": 0.94, "charge": 0.21, "angle_from_the_leaving_atom": 124}, {"atoms": "Si2–O6", "group": "O(O)", "length_ang": 3.368, "bond_order": 0.03, "charge": -0.55, "hydrogen_bonds_accepted": 3, "angle_from_the_leaving_atom": 72}]}, {"point": "intermediate 1", "what": "an adduct", "molecules": "Ge₂SiH₇O₂F₂⁻ + 3 H₂O", "free_energy_at_25_C_kJ_per_mol": {"ωB97M-V": -31.1, "PBE0-D3(BJ)": -24.6, "r²SCAN-D4": -34.0, "LC-ωPBE-D3(BJ)": -21.3, "ωB97M-V in C-PCM": -46.3}, "energy_without_thermal_terms_by_ωB97M-V_kJ_per_mol": -110.0, "centre": "Si2", "centre's_charge": 1.26, "centre's_neighbours": [{"atoms": "Si2–Ge5", "group": "GeH₃, which leaves", "length_ang": 2.403, "bond_order": 0.89, "charge": 0.13}, {"atoms": "Si2–F1", "group": "F", "length_ang": 1.675, "bond_order": 0.56, "charge": -0.59, "hydrogen_bonds_accepted": 1, "angle_from_the_leaving_atom": 114}, {"atoms": "Si2–F3", "group": "F", "length_ang": 1.741, "bond_order": 0.45, "charge": -0.66, "hydrogen_bonds_accepted": 0, "angle_from_the_leaving_atom": 92}, {"atoms": "Si2–Ge4", "group": "GeH₃", "length_ang": 2.414, "bond_order": 0.87, "charge": 0.14, "angle_from_the_leaving_atom": 127}, {"atoms": "Si2–O6", "group": "O(O)", "length_ang": 1.803, "bond_order": 0.53, "charge": -0.55, "hydrogen_bonds_accepted": 1, "angle_from_the_leaving_atom": 94}]}, {"point": "saddle 1", "what": "Between the two ends of its descents, Ge5–O6 forms, Si2–Ge5 breaks, O6–O7 breaks and H20 moves from O9 to O7.", "unstable_mode_per_cm": "411i", "that_mode_mostly_changes": ["O6–O7", "Ge5–O6"], "free_energy_at_25_C_kJ_per_mol": {"ωB97M-V": -3.1, "PBE0-D3(BJ)": -10.5, "r²SCAN-D4": -44.0, "LC-ωPBE-D3(BJ)": 22.2, "ωB97M-V in C-PCM": -14.0}, "energy_without_thermal_terms_by_ωB97M-V_kJ_per_mol": -77.6, "centre": "Si2", "centre's_charge": 1.41, "centre's_neighbours": [{"atoms": "Si2–Ge5", "group": "GeH₃, which leaves", "length_ang": 2.547, "bond_order": 0.61, "charge": 0.09}, {"atoms": "Si2–F1", "group": "F", "length_ang": 1.661, "bond_order": 0.56, "charge": -0.61, "hydrogen_bonds_accepted": 0, "angle_from_the_leaving_atom": 90}, {"atoms": "Si2–F3", "group": "F", "length_ang": 1.678, "bond_order": 0.52, "charge": -0.63, "hydrogen_bonds_accepted": 0, "angle_from_the_leaving_atom": 168}, {"atoms": "Si2–Ge4", "group": "GeH₃", "length_ang": 2.406, "bond_order": 0.86, "charge": 0.1, "angle_from_the_leaving_atom": 95}, {"atoms": "Si2–O6", "group": "O(O)", "length_ang": 1.683, "bond_order": 0.7, "charge": -0.59, "hydrogen_bonds_accepted": 0, "angle_from_the_leaving_atom": 72}], "other_changing_bonds": [{"atoms": "Ge5–O6", "length_ang": 2.583, "bond_order": 0.15}, {"atoms": "O6–O7", "length_ang": 1.635, "bond_order": 0.8}]}, {"point": "the products' complex", "molecules": "Ge₂SiH₇O₂F₂⁻ + 3 H₂O", "free_energy_at_25_C_kJ_per_mol": {"ωB97M-V": -502.8, "PBE0-D3(BJ)": -474.5, "r²SCAN-D4": -491.3, "LC-ωPBE-D3(BJ)": -490.8, "ωB97M-V in C-PCM": -513.2}, "energy_without_thermal_terms_by_ωB97M-V_kJ_per_mol": -586.9, "centre": "Si2", "centre's_charge": 1.62, "centre's_neighbours": [{"atoms": "Si2–Ge5", "group": "GeH₃(O), which leaves", "length_ang": 3.131, "bond_order": 0, "charge": 0.82}, {"atoms": "Si2–F1", "group": "F", "length_ang": 1.764, "bond_order": 0.44, "charge": -0.65, "hydrogen_bonds_accepted": 0}, {"atoms": "Si2–F3", "group": "F", "length_ang": 1.74, "bond_order": 0.46, "charge": -0.63, "hydrogen_bonds_accepted": 1}, {"atoms": "Si2–Ge4", "group": "GeH₃", "length_ang": 2.397, "bond_order": 0.85, "charge": 0.1}, {"atoms": "Si2–O6", "group": "O(Ge)", "length_ang": 1.667, "bond_order": 0.71, "charge": -0.96, "hydrogen_bonds_accepted": 1}, {"atoms": "Si2–O10", "group": "OH", "length_ang": 1.692, "bond_order": 0.68, "charge": -0.87, "hydrogen_bonds_accepted": 1}], "imaginary_modes_counted_as_real_per_cm": ["4i"]}], "barrier": {"at_25_C_kJ_per_mol": {"ωB97M-V": 36.5, "PBE0-D3(BJ)": 40.6, "r²SCAN-D4": 34.9, "LC-ωPBE-D3(BJ)": 43.5, "ωB97M-V in C-PCM": 40.3}, "range_over_the_methods_kJ_per_mol": 8.6, "that_range_as_percent_of_ωB97M-V's_barrier": 24, "by_ωB97M-V_it_runs": "from the separate reactants to the reactants' complex", "its_parts_by_ωB97M-V_kJ_per_mol": {"energy_in_a_vacuum": -73.9, "the_continuum": 39.3, "zero_point_energy": 12.5, "thermal_enthalpy": -2.7, "minus_T_times_entropy": 61.3}, "the_same_rise_by_the_structures'_B3LYP-D4_kJ_per_mol": 39.3}, "rates": [{"celsius": 25, "barrier_by_ωB97M-V_kJ_per_mol": 36.5, "log10_of_the_rate_per_second_with_1_mol_per_L_of_etchant": {"ωB97M-V": 6.4, "PBE0-D3(BJ)": 5.7, "r²SCAN-D4": 6.7, "LC-ωPBE-D3(BJ)": 5.2, "ωB97M-V in C-PCM": 5.7}}, {"celsius": 80, "barrier_by_ωB97M-V_kJ_per_mol": 47.5, "log10_of_the_rate_per_second_with_1_mol_per_L_of_etchant": {"ωB97M-V": 5.8, "PBE0-D3(BJ)": 5.2, "r²SCAN-D4": 6.1, "LC-ωPBE-D3(BJ)": 4.9, "ωB97M-V in C-PCM": 5.3}}], "another_path": {"mechanism": "oxidation in several steps", "points": ["the reactants' complex", {"point": "held point 2", "what": "No lower saddle was found for this part, in which Si2–O9 forms and H20 moves from O9 to O7. In its place this is the structure relaxed with Si2–O9 held apart, from which DFT falls to the bonded side when it's let go.", "force_left_on_that_bond_eV_per_ang": 0.05, "free_energy_at_25_C_kJ_per_mol": {"ωB97M-V": 32.8, "PBE0-D3(BJ)": 35.7, "r²SCAN-D4": 31.8, "LC-ωPBE-D3(BJ)": 35.1, "ωB97M-V in C-PCM": 37.6}, "energy_without_thermal_terms_by_ωB97M-V_kJ_per_mol": -24.2, "note": "By ωB97M-V, with the thermal terms, it lies under a neighbouring minimum, and so is no barrier from that side.", "centre": "Si2", "centre's_charge": 1.22, "centre's_neighbours": [{"atoms": "Si2–Ge5", "group": "GeH₃, which leaves", "length_ang": 2.398, "bond_order": 0.94, "charge": 0.19}, {"atoms": "Si2–F1", "group": "F", "length_ang": 1.633, "bond_order": 0.62, "charge": -0.59, "hydrogen_bonds_accepted": 0, "angle_from_the_leaving_atom": 107}, {"atoms": "Si2–F3", "group": "F", "length_ang": 1.627, "bond_order": 0.62, "charge": -0.58, "hydrogen_bonds_accepted": 0, "angle_from_the_leaving_atom": 111}, {"atoms": "Si2–Ge4", "group": "GeH₃", "length_ang": 2.401, "bond_order": 0.93, "charge": 0.19, "angle_from_the_leaving_atom": 119}, {"atoms": "Si2–O9", "group": "OH₂", "length_ang": 3.568, "bond_order": 0, "charge": -0.86, "hydrogen_bonds_accepted": 0, "angle_from_the_leaving_atom": 79}], "other_imaginary_modes_counted_as_real_per_cm": ["12i"]}, {"point": "intermediate 2", "what": "an adduct", "molecules": "Ge₂SiH₇OF₂⁻ + H₂O₂ + 2 H₂O", "free_energy_at_25_C_kJ_per_mol": {"ωB97M-V": -35.4, "PBE0-D3(BJ)": -29.3, "r²SCAN-D4": -33.9, "LC-ωPBE-D3(BJ)": -30.0, "ωB97M-V in C-PCM": -49.9}, "energy_without_thermal_terms_by_ωB97M-V_kJ_per_mol": -116.4, "centre": "Si2", "centre's_charge": 1.25, "centre's_neighbours": [{"atoms": "Si2–Ge5", "group": "GeH₃, which leaves", "length_ang": 2.401, "bond_order": 0.9, "charge": 0.15}, {"atoms": "Si2–F1", "group": "F", "length_ang": 1.732, "bond_order": 0.46, "charge": -0.66, "hydrogen_bonds_accepted": 0, "angle_from_the_leaving_atom": 93}, {"atoms": "Si2–F3", "group": "F", "length_ang": 1.834, "bond_order": 0.38, "charge": -0.64, "hydrogen_bonds_accepted": 1, "angle_from_the_leaving_atom": 86}, {"atoms": "Si2–Ge4", "group": "GeH₃", "length_ang": 2.402, "bond_order": 0.89, "charge": 0.12, "angle_from_the_leaving_atom": 124}, {"atoms": "Si2–O8", "group": "OH", "length_ang": 1.689, "bond_order": 0.7, "charge": -0.88, "hydrogen_bonds_accepted": 1, "angle_from_the_leaving_atom": 120}]}, {"point": "saddle 2", "what": "Between the two ends of its descents, Si2–O6 forms, Si2–O10 breaks, H19 moves from O9 to O10, H20 moves from O8 to O9 and H22 moves from O6 to O8.", "unstable_mode_per_cm": "633i", "that_mode_mostly_changes": ["O9–H20", "O8–H20"], "free_energy_at_25_C_kJ_per_mol": {"ωB97M-V": 27.1, "PBE0-D3(BJ)": 28.2, "r²SCAN-D4": 9.3, "LC-ωPBE-D3(BJ)": 36.4, "ωB97M-V in C-PCM": 16.8}, "energy_without_thermal_terms_by_ωB97M-V_kJ_per_mol": -44.9, "centre": "Si2", "centre's_charge": 1.37, "centre's_neighbours": [{"atoms": "Si2–Ge5", "group": "GeH₃, which leaves", "length_ang": 2.502, "bond_order": 0.73, "charge": 0.01}, {"atoms": "Si2–F1", "group": "F", "length_ang": 1.746, "bond_order": 0.44, "charge": -0.62, "hydrogen_bonds_accepted": 1, "angle_from_the_leaving_atom": 88}, {"atoms": "Si2–F3", "group": "F", "length_ang": 1.725, "bond_order": 0.47, "charge": -0.65, "hydrogen_bonds_accepted": 0, "angle_from_the_leaving_atom": 90}, {"atoms": "Si2–Ge4", "group": "GeH₃", "length_ang": 2.476, "bond_order": 0.76, "charge": 0.04, "angle_from_the_leaving_atom": 93}, {"atoms": "Si2–O6", "group": "O(O)", "length_ang": 1.888, "bond_order": 0.44, "charge": -0.51, "hydrogen_bonds_accepted": 1, "angle_from_the_leaving_atom": 88}, {"atoms": "Si2–O10", "group": "OH", "length_ang": 1.789, "bond_order": 0.54, "charge": -0.86, "hydrogen_bonds_accepted": 1, "angle_from_the_leaving_atom": 177}], "other_changing_bonds": [{"atoms": "O6–H22", "length_ang": 1.472, "bond_order": 0.21}, {"atoms": "O8–H20", "length_ang": 1.184, "bond_order": 0.44}, {"atoms": "O8–H22", "length_ang": 1.045, "bond_order": 0.62}, {"atoms": "O9–H19", "length_ang": 1.044, "bond_order": 0.62}, {"atoms": "O9–H20", "length_ang": 1.235, "bond_order": 0.4}, {"atoms": "O10–H19", "length_ang": 1.478, "bond_order": 0.22}], "other_imaginary_modes_counted_as_real_per_cm": ["18i"]}, "intermediate 1", "saddle 1", "the products' complex"]}, "net_reaction": {"about": "That bond's reaction with the neutral reagent, between separate molecules in the continuum with no explicit water, each at 1 mol/L but for water, which is pure. The path's own products may differ from these, as by taking up water. Against eight measured equilibria, ωB97M-V's net reactions are 28 kJ/mol (109%) too favourable for the four in which HF replaces a borate's OH, and 6 (47%) off on average for the rest.", "smiles": "F[Si](F)([GeH3])[GeH3] + OO >> F[Si](F)([GeH3])[O][GeH3] + O", "free_energy_at_25_C_kJ_per_mol": {"ωB97M-V": -476.2, "PBE0-D3(BJ)": -454.5, "r²SCAN-D4": -466.4, "LC-ωPBE-D3(BJ)": -469.8, "CCSD(T)": -483.1, "ωB97M-V in C-PCM": -474.6}, "energy_without_thermal_terms_by_ωB97M-V_kJ_per_mol": -493.1}, "other_saddles_or_held_points": {"about": "These are the structures' own B3LYP-D4 energies, with no thermal terms, above the reactants' complex. None is on the paths above.", "list": [{"between": ["the products' complex", "an adduct"], "is_a_saddle": true, "energy_kJ_per_mol": -8.7, "changing_bonds_ang": ["Si–Ge 2.52", "Ge–O 2.54", "O–O 1.67"]}, {"between": ["intermediate 2", "an adduct"], "is_a_saddle": true, "energy_kJ_per_mol": 0.8, "changing_bonds_ang": ["O–H 1.25", "O–H 1.11", "O–H 1.35", "O–H 1.18"]}, {"between": ["the reactants' complex", "an adduct"], "is_a_saddle": false, "energy_kJ_per_mol": 6.2, "changing_bonds_ang": ["Si–O 3.37"]}, {"between": ["the products' complex", "intermediate 2"], "is_a_saddle": true, "energy_kJ_per_mol": 13.3, "changing_bonds_ang": ["Si–Ge 2.58", "Si–O 1.92", "Ge–O 2.68", "O–O 1.66", "O–H 1.03", "O–H 1.54"]}]}, "starts_in_the_search": 7918, "doubts": ["Some of these results are doubtful; see the notes after them."], "series": ["Si–GeH₃, with F or GeH₃ on the centre, in which what changes is the number of GeH₃ groups on the centre", "Si(GeH₃)–GeH₃, with H or F on the centre, in which what changes is the number of F groups on the centre", "Si(GeH₃)–GeH₃, with OH or F on the centre, in which what changes is the number of F groups on the centre", "MF₂ with two M′H₃ groups, one of which leaves, in which what changes is the elements M and M′", "Si(GeH₃)F₂–GeH₃ with each etchant"], "structures_ang": {"the separate cluster": ["F -2.031 0.444 -0.873", "Si -0.818 0.117 0.166", "F -1.579 0.070 1.608", "Ge 0.021 -2.073 -0.325", "Ge 0.701 1.970 0.179", "H -1.099 -3.116 -0.157", "H 0.538 -2.091 -1.774", "H 1.180 -2.392 0.636", "H -0.047 3.262 0.555", "H 1.813 1.694 1.206", "H 1.323 2.115 -1.221"], "the reactants' complex": ["F 0.750 0.105 -1.651", "Si 0.672 1.577 -0.927", "F 1.365 2.454 -2.149", "Ge 2.234 1.808 0.868", "Ge -1.553 2.444 -0.827", "O 0.892 -2.171 0.895", "O 1.919 -2.133 -0.150", "O -2.518 -1.426 -0.374", "O -0.912 -3.704 -0.145", "O -0.383 0.033 0.767", "H 3.336 2.828 0.507", "H 2.896 0.458 1.195", "H 1.493 2.314 2.120", "H -1.646 3.773 -1.607", "H -1.945 2.708 0.638", "H -2.550 1.443 -1.439", "H 1.573 -1.476 -0.781", "H -1.870 -0.806 0.023", "H -2.054 -2.293 -0.316", "H -1.181 -4.346 0.528", "H -0.183 -3.137 0.298", "H -0.500 0.390 1.660", "H 0.165 -0.843 0.869"], "held point 1": ["F 1.511 0.962 -2.055", "Si 1.096 1.714 -0.665", "F 1.689 3.219 -0.914", "Ge 2.411 0.796 1.116", "Ge -1.283 1.989 -0.588", "O -0.282 -1.294 -0.035", "O 0.511 -2.455 0.374", "O -0.162 -1.459 -2.663", "O -1.104 -0.338 2.283", "O -2.708 -2.387 -0.184", "H 2.700 -0.697 0.877", "H 1.685 0.971 2.460", "H 3.755 1.550 1.169", "H -2.038 0.673 -0.805", "H -1.660 2.989 -1.700", "H -1.662 2.595 0.775", "H 1.380 -2.060 0.568", "H 0.438 -0.747 -2.928", "H -0.203 -1.378 -1.660", "H -0.415 0.262 2.600", "H -0.764 -0.670 1.395", "H -1.798 -1.970 -0.116", "H -3.097 -2.265 0.694"], "intermediate 1": ["F -0.757 -0.793 1.454", "Si -1.033 -1.163 -0.156", "F -1.618 -2.724 0.347", "Ge 0.672 -2.306 -1.426", "Ge -3.213 -0.518 -0.935", "O -0.239 0.363 -0.697", "O -0.938 1.584 -0.299", "O 2.687 1.897 1.952", "O -0.041 1.816 2.259", "O 2.392 1.024 -0.602", "H 1.523 -3.209 -0.497", "H 0.003 -3.265 -2.444", "H 1.665 -1.440 -2.235", "H -3.187 0.492 -2.107", "H -4.026 -1.739 -1.434", "H -4.078 0.127 0.178", "H -0.589 1.747 0.620", "H 2.665 1.592 1.008", "H 3.054 2.794 1.922", "H -0.215 0.864 2.360", "H 0.945 1.885 2.214", "H 1.440 0.749 -0.649", "H 2.888 0.224 -0.835"], "saddle 1": ["F -0.564 3.055 1.357", "Si -0.324 1.452 0.994", "F 0.409 1.177 2.477", "Ge -2.243 0.066 1.425", "Ge -0.933 1.913 -1.437", "O 0.969 0.967 0.032", "O 2.208 0.176 0.747", "O 0.126 -2.067 -1.289", "O 0.824 -2.099 1.379", "O 2.720 -1.141 -1.653", "H -2.042 -0.944 2.583", "H -2.634 -0.748 0.171", "H -3.475 0.930 1.789", "H -0.028 2.898 -2.228", "H -2.358 2.553 -1.486", "H -1.044 0.642 -2.327", "H 2.540 -0.228 -0.092", "H 0.236 -2.106 -0.308", "H -0.437 -1.292 -1.443", "H 1.341 -1.258 1.292", "H 0.163 -1.930 2.068", "H 2.755 -0.534 -2.408", "H 1.792 -1.482 -1.643"], "the products' complex": ["F 1.759 -0.998 -1.355", "Si 0.853 0.182 -0.407", "F 0.047 1.367 0.580", "Ge 2.295 1.860 -1.327", "Ge -0.807 -1.284 -2.621", "O -0.577 -0.204 -1.173", "O -2.986 -0.161 0.236", "O -0.277 -1.223 3.225", "O -1.815 1.002 2.563", "O 1.233 -0.675 1.002", "H 3.785 1.591 -0.992", "H 2.012 3.314 -0.872", "H 2.224 1.876 -2.876", "H -2.305 -1.128 -2.930", "H -0.460 -2.728 -2.231", "H 0.067 -0.755 -3.767", "H -2.735 0.213 1.106", "H 0.303 -1.105 3.992", "H 0.294 -1.024 2.441", "H -2.138 -0.154 -0.263", "H -1.158 1.289 1.896", "H 1.762 -1.465 0.819", "H -1.378 0.211 2.954"], "held point 2": ["F 0.550 -0.720 3.560", "Si -0.124 -0.618 2.076", "F 1.028 -1.271 1.130", "Ge -2.053 -2.047 2.045", "Ge -0.391 1.715 1.594", "O 0.404 1.775 -2.236", "O 0.791 0.541 -1.554", "O 3.095 1.059 -0.406", "O -1.484 -0.734 -1.221", "O 1.636 -1.021 -3.504", "H -3.259 -1.263 1.501", "H -1.789 -3.274 1.155", "H -2.361 -2.514 3.481", "H -1.068 2.361 2.820", "H -1.299 1.913 0.369", "H 0.971 2.387 1.354", "H -0.071 2.262 -1.541", "H 2.211 0.863 -0.852", "H 3.762 0.819 -1.064", "H -0.616 -0.232 -1.328", "H -2.073 -0.115 -0.766", "H 0.845 -1.463 -3.846", "H 1.295 -0.420 -2.770"], "intermediate 2": ["F 0.302 0.379 2.575", "Si 0.694 0.699 0.919", "F 1.132 1.059 -0.826", "Ge 1.705 -1.457 0.608", "Ge 1.924 2.687 1.467", "O -0.381 0.687 -2.956", "O -1.618 0.684 -2.212", "O -0.950 0.812 0.545", "O -2.197 -1.621 0.903", "O -2.086 -1.906 -1.813", "H 3.251 -1.375 0.526", "H 1.391 -2.478 1.732", "H 1.253 -2.117 -0.720", "H 1.870 3.097 2.961", "H 3.427 2.542 1.115", "H 1.426 3.913 0.658", "H -1.772 -0.729 0.884", "H 0.283 0.815 -2.232", "H -1.158 0.918 -0.408", "H -1.822 -0.295 -2.124", "H -1.562 -2.190 1.364", "H -2.945 -2.214 -2.141", "H -2.165 -1.911 -0.825"], "saddle 2": ["F 0.011 -1.487 2.102", "Si 0.350 -0.094 1.106", "F 1.626 0.407 2.152", "Ge 0.683 1.782 -0.474", "Ge -1.283 1.203 2.488", "O -1.093 -0.573 -0.014", "O -1.920 -1.710 0.403", "O -0.821 -0.933 -2.489", "O 1.547 -1.349 -2.331", "O 1.496 -1.105 0.175", "H -0.550 2.228 -1.321", "H 1.072 3.090 0.287", "H 1.818 1.642 -1.544", "H -0.861 1.572 3.955", "H -2.688 0.542 2.716", "H -1.687 2.605 1.913", "H -1.413 -2.040 1.175", "H -1.015 -0.096 -2.943", "H 1.592 -1.250 -1.293", "H 0.349 -1.117 -2.516", "H 2.062 -0.611 -2.696", "H -0.980 -0.765 -1.470", "H 1.708 -1.940 0.618"]}, "notes_on_the_results": {"doubts": ["Another path's highest level is nearly as low, and its barrier differs by over 10 kJ/mol. Which of the two is taken is uncertain.", "The highest point of the climb is the reactants' complex, and no saddle, so the barrier is only a rough one."]}, "run_times": ["search by a learned potential (OrbMol-v2) plus a model of solvation, 4 runs (11 to 23 atoms): 70 to 1,183 s each on 16 vCPUs (AMD EPYC).", "convergence of saddles, with the descents to their ends, by B3LYP-D4 in C-PCM water, in PySCF, 9 runs (23 atoms): 311 to 2,022 s each on 8 vCPUs (AMD EPYC, Intel Xeon).", "relaxation of the lowest candidates by B3LYP-D4 in C-PCM water, in PySCF, 4 runs (23 atoms): 262 to 531 s each on 8 vCPUs (AMD EPYC, Intel Xeon).", "vibrations by B3LYP-D4 in C-PCM water, in PySCF, 10 runs (12 to 23 atoms): 125 to 1,249 s each on 16 vCPUs (AMD EPYC, Intel Xeon).", "def2-TZVPD single points in PySCF, in four functionals in SMD water, and in ωB97M-V also in C-PCM and a vacuum, 16 runs (3 to 23 atoms): 18 to 1,181 s each on 4 vCPUs (AMD EPYC, Intel Xeon).", "relaxation of the lowest candidates by B3LYP-D4 in C-PCM water, in PySCF, 5 runs (3 to 12 atoms): 17 to 301 s each on 4 vCPUs (AMD EPYC).", "vibrations by B3LYP-D4 in C-PCM water, in PySCF, 4 runs (3 to 12 atoms): 7 to 388 s each on 4 vCPUs (AMD EPYC).", "search by a learned potential (OrbMol-v2) plus a model of solvation, 2 runs (3 to 4 atoms): 10 to 60 s each on 4 vCPUs (AMD EPYC)."]}